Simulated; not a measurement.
{"formula": "Bi2SiO5", "space_group": "C2/c", "property": "infrared spectrum", "method": {"name": "r²SCAN, from the harmonic vibrations at Γ and the Born charges", "program": "dft", "known_error": "In our tests of r²SCAN on 200 measured infrared and Raman lines of 41 crystals, half of the frequencies were within 1.6% and nine in ten within 7%, soft ones worst, but no intensity was compared with a measurement."}, "notes": ["By symmetry, the optical modes are 24Ag + 24Bg, seen in Raman spectra alone; and 23Au + 22Bu, seen in infrared spectra alone.", "Only a few kinds of bond are examined in naming a mode's motion, so it may also stretch others.", "The lines are at their harmonic, transverse frequencies. Stability away from Γ wasn't calculated. Intensities are areas, averaged over directions and for a mole of the formula as it's written. A relative one has the largest as 100, and is null where symmetry forbids the line. Brackets give the direction of the field that is absorbed. Only the main shares of the kinetic energy are given.", "The values leave out spin–orbit coupling.", "The remaining notes are on the crystal's structure and ground state.", "With spin–orbit coupling a gap in r²SCAN is usually too narrow, so it needn't be nearer the real one than the gap without."], "caution": "The crystal's structure or ground state is in some doubt; see the notes after the results.", "values": {"infrared_active_lines": 45, "strongest_line_cm-1": 900, "its_intensity_km_per_mol": 1298, "total_intensity_km_per_mol": 8677, "highest_polar_longitudinal_frequency_cm-1": 985, "lines": [{"frequency_cm-1": 38, "symmetry": "Bu (⊥ b)", "relative_intensity": 0, "raman_active": false, "kinetic_energy": "Bi 81%, O 18%"}, {"frequency_cm-1": 47, "symmetry": "Bu (⊥ b)", "relative_intensity": 5, "raman_active": false, "kinetic_energy": "Bi 86%"}, {"frequency_cm-1": 51, "symmetry": "Au (∥ b)", "relative_intensity": 9, "raman_active": false, "kinetic_energy": "Bi 81%, O 17%"}, {"frequency_cm-1": 53, "symmetry": "Au (∥ b)", "relative_intensity": 0, "raman_active": false, "kinetic_energy": "Bi 96%"}, {"frequency_cm-1": 61, "symmetry": "Bg", "relative_intensity": null, "raman_active": true, "kinetic_energy": "Bi 91%"}, {"frequency_cm-1": 61, "symmetry": "Ag", "relative_intensity": null, "raman_active": true, "kinetic_energy": "Bi 98%"}, {"frequency_cm-1": 62, "symmetry": "Bg", "relative_intensity": null, "raman_active": true, "kinetic_energy": "Bi 94%"}, {"frequency_cm-1": 66, "symmetry": "Au (∥ b)", "relative_intensity": 2, "raman_active": false, "kinetic_energy": "Bi 95%"}, {"frequency_cm-1": 69, "symmetry": "Ag", "relative_intensity": null, "raman_active": true, "kinetic_energy": "Bi 91%"}, {"frequency_cm-1": 80, "symmetry": "Bu (⊥ b)", "relative_intensity": 2, "raman_active": false, "kinetic_energy": "Bi 89%"}, {"frequency_cm-1": 84, "symmetry": "Ag", "relative_intensity": null, "raman_active": true, "kinetic_energy": "Bi 54%, O 36%"}, {"frequency_cm-1": 85, "symmetry": "Bg", "relative_intensity": null, "raman_active": true, "kinetic_energy": "Bi 85%"}, {"frequency_cm-1": 96, "symmetry": "Bg", "relative_intensity": null, "raman_active": true, "kinetic_energy": "Bi 82%, O 16%"}, {"frequency_cm-1": 97, "symmetry": "Au (∥ b)", "relative_intensity": 0, "raman_active": false, "kinetic_energy": "O 66%, Bi 33%"}, {"frequency_cm-1": 100, "symmetry": "Ag", "relative_intensity": null, "raman_active": true, "kinetic_energy": "Bi 92%"}, {"frequency_cm-1": 105, "symmetry": "Ag", "relative_intensity": null, "raman_active": true, "kinetic_energy": "Bi 88%"}, {"frequency_cm-1": 105, "symmetry": "Bg", "relative_intensity": null, "raman_active": true, "kinetic_energy": "O 47%, Bi 47%"}, {"frequency_cm-1": 107, "symmetry": "Bg", "relative_intensity": null, "raman_active": true, "kinetic_energy": "Bi 74%, O 25%"}, {"frequency_cm-1": 115, "symmetry": "Ag", "relative_intensity": null, "raman_active": true, "kinetic_energy": "O 46%, Bi 43%"}, {"frequency_cm-1": 115, "symmetry": "Au (∥ b)", "relative_intensity": 12, "raman_active": false, "kinetic_energy": "O 66%, Bi 29%"}, {"frequency_cm-1": 116, "symmetry": "Bu (⊥ b)", "relative_intensity": 4, "raman_active": false, "kinetic_energy": "O 66%, Bi 33%", "motion": "turns SiO₄ groups"}, {"frequency_cm-1": 125, "symmetry": "Bu (⊥ b)", "relative_intensity": 33, "raman_active": false, "kinetic_energy": "O 63%, Bi 31%"}, {"frequency_cm-1": 126, "symmetry": "Bg", "relative_intensity": null, "raman_active": true, "kinetic_energy": "O 59%, Bi 31%"}, {"frequency_cm-1": 131, "symmetry": "Ag", "relative_intensity": null, "raman_active": true, "kinetic_energy": "O 79%, Bi 21%", "motion": "turns SiO₄ groups"}, {"frequency_cm-1": 137, "symmetry": "Au (∥ b)", "relative_intensity": 0, "raman_active": false, "kinetic_energy": "Bi 67%, O 24%"}, {"frequency_cm-1": 139, "symmetry": "Bu (⊥ b)", "relative_intensity": 26, "raman_active": false, "kinetic_energy": "O 77%"}, {"frequency_cm-1": 141, "symmetry": "Bg", "relative_intensity": null, "raman_active": true, "kinetic_energy": "O 64%, Bi 27%"}, {"frequency_cm-1": 147, "symmetry": "Au (∥ b)", "relative_intensity": 0, "raman_active": false, "kinetic_energy": "O 54%, Bi 35%"}, {"frequency_cm-1": 147, "symmetry": "Ag", "relative_intensity": null, "raman_active": true, "kinetic_energy": "O 70%, Bi 26%"}, {"frequency_cm-1": 152, "symmetry": "Ag", "relative_intensity": null, "raman_active": true, "kinetic_energy": "Bi 53%, O 37%"}, {"frequency_cm-1": 158, "symmetry": "Bu (⊥ b)", "relative_intensity": 9, "raman_active": false, "kinetic_energy": "Bi 55%, O 41%"}, {"frequency_cm-1": 159, "symmetry": "Au (∥ b)", "relative_intensity": 12, "raman_active": false, "kinetic_energy": "O 61%, Bi 29%"}, {"frequency_cm-1": 168, "symmetry": "Au (∥ b)", "relative_intensity": 39, "raman_active": false, "kinetic_energy": "O 68%, Bi 19%", "motion": "stretches Bi–O"}, {"frequency_cm-1": 178, "symmetry": "Bg", "relative_intensity": null, "raman_active": true, "kinetic_energy": "O 78%"}, {"frequency_cm-1": 192, "symmetry": "Bu (⊥ b)", "relative_intensity": 51, "raman_active": false, "kinetic_energy": "O 67%, Bi 22%", "motion": "shifts SiO₄ groups"}, {"frequency_cm-1": 196, "symmetry": "Bu (⊥ b)", "relative_intensity": 2, "raman_active": false, "kinetic_energy": "O 71%, Bi 15%", "motion": "shifts SiO₄ groups"}, {"frequency_cm-1": 197, "symmetry": "Ag", "relative_intensity": null, "raman_active": true, "kinetic_energy": "O 82%"}, {"frequency_cm-1": 197, "symmetry": "Bg", "relative_intensity": null, "raman_active": true, "kinetic_energy": "O 60%, Bi 31%"}, {"frequency_cm-1": 203, "symmetry": "Au (∥ b)", "relative_intensity": 2, "raman_active": false, "kinetic_energy": "O 77%, Bi 18%"}, {"frequency_cm-1": 212, "symmetry": "Bg", "relative_intensity": null, "raman_active": true, "kinetic_energy": "O 80%", "motion": "stretches Bi–O"}, {"frequency_cm-1": 217, "symmetry": "Bu (⊥ b)", "relative_intensity": 4, "raman_active": false, "kinetic_energy": "O 91%", "motion": "turns SiO₄ groups"}, {"frequency_cm-1": 217, "symmetry": "Ag", "relative_intensity": null, "raman_active": true, "kinetic_energy": "O 79%, Si 18%", "motion": "shifts SiO₄ groups"}, {"frequency_cm-1": 221, "symmetry": "Ag", "relative_intensity": null, "raman_active": true, "kinetic_energy": "O 82%", "motion": "turns SiO₄ groups"}, {"frequency_cm-1": 237, "symmetry": "Bg", "relative_intensity": null, "raman_active": true, "kinetic_energy": "O 80%", "motion": "stretches Bi–O"}, {"frequency_cm-1": 254, "symmetry": "Au (∥ b)", "relative_intensity": 10, "raman_active": false, "kinetic_energy": "O 91%", "motion": "turns SiO₄ groups"}, {"frequency_cm-1": 261, "symmetry": "Bu (⊥ b)", "relative_intensity": 17, "raman_active": false, "kinetic_energy": "O 96%", "motion": "stretches Bi–O"}, {"frequency_cm-1": 279, "symmetry": "Bg", "relative_intensity": null, "raman_active": true, "kinetic_energy": "O 89%"}, {"frequency_cm-1": 280, "symmetry": "Ag", "relative_intensity": null, "raman_active": true, "kinetic_energy": "O 95%", "motion": "stretches Bi–O"}, {"frequency_cm-1": 287, "symmetry": "Bu (⊥ b)", "relative_intensity": 2, "raman_active": false, "kinetic_energy": "O 99%", "motion": "stretches Bi–O"}, {"frequency_cm-1": 299, "symmetry": "Au (∥ b)", "relative_intensity": 6, "raman_active": false, "kinetic_energy": "O 94%", "motion": "stretches Bi–O"}, {"frequency_cm-1": 314, "symmetry": "Au (∥ b)", "relative_intensity": 1, "raman_active": false, "kinetic_energy": "O 92%", "motion": "stretches Bi–O"}, {"frequency_cm-1": 323, "symmetry": "Bg", "relative_intensity": null, "raman_active": true, "kinetic_energy": "O 99%", "motion": "stretches Bi–O"}, {"frequency_cm-1": 340, "symmetry": "Au (∥ b)", "relative_intensity": 0, "raman_active": false, "kinetic_energy": "O 98%", "motion": "bends SiO₄ groups"}, {"frequency_cm-1": 351, "symmetry": "Ag", "relative_intensity": null, "raman_active": true, "kinetic_energy": "O 97%", "motion": "stretches Bi–O"}, {"frequency_cm-1": 360, "symmetry": "Ag", "relative_intensity": null, "raman_active": true, "kinetic_energy": "O 97%", "motion": "bends SiO₄ groups"}, {"frequency_cm-1": 364, "symmetry": "Bg", "relative_intensity": null, "raman_active": true, "kinetic_energy": "O 99%", "motion": "bends SiO₄ groups"}, {"frequency_cm-1": 366, "symmetry": "Bu (⊥ b)", "relative_intensity": 9, "raman_active": false, "kinetic_energy": "O 92%", "motion": "bends SiO₄ groups"}, {"frequency_cm-1": 371, "symmetry": "Ag", "relative_intensity": null, "raman_active": true, "kinetic_energy": "O 98%", "motion": "bends SiO₄ groups"}, {"frequency_cm-1": 375, "symmetry": "Bg", "relative_intensity": null, "raman_active": true, "kinetic_energy": "O 88%", "motion": "stretches Bi–O"}, {"frequency_cm-1": 399, "symmetry": "Au (∥ b)", "relative_intensity": 4, "raman_active": false, "kinetic_energy": "O 84%, Si 16%", "motion": "bends SiO₄ groups"}, {"frequency_cm-1": 421, "symmetry": "Bu (⊥ b)", "relative_intensity": 49, "raman_active": false, "kinetic_energy": "O 86%", "motion": "stretches Bi–O"}, {"frequency_cm-1": 433, "symmetry": "Bu (⊥ b)", "relative_intensity": 11, "raman_active": false, "kinetic_energy": "O 97%", "motion": "bends SiO₄ groups"}, {"frequency_cm-1": 440, "symmetry": "Au (∥ b)", "relative_intensity": 8, "raman_active": false, "kinetic_energy": "O 86%", "motion": "stretches Bi–O"}, {"frequency_cm-1": 451, "symmetry": "Ag", "relative_intensity": null, "raman_active": true, "kinetic_energy": "O 88%", "motion": "stretches Bi–O"}, {"frequency_cm-1": 462, "symmetry": "Ag", "relative_intensity": null, "raman_active": true, "kinetic_energy": "O 66%, Si 33%", "motion": "bends SiO₄ groups"}, {"frequency_cm-1": 469, "symmetry": "Bg", "relative_intensity": null, "raman_active": true, "kinetic_energy": "O 91%", "motion": "stretches Bi–O"}, {"frequency_cm-1": 473, "symmetry": "Bu (⊥ b)", "relative_intensity": 14, "raman_active": false, "kinetic_energy": "O 71%, Si 28%", "motion": "bends SiO₄ groups"}, {"frequency_cm-1": 481, "symmetry": "Au (∥ b)", "relative_intensity": 0, "raman_active": false, "kinetic_energy": "O 71%, Si 26%", "motion": "bends SiO₄ groups"}, {"frequency_cm-1": 484, "symmetry": "Bg", "relative_intensity": null, "raman_active": true, "kinetic_energy": "O 65%, Si 33%", "motion": "bends SiO₄ groups"}, {"frequency_cm-1": 495, "symmetry": "Ag", "relative_intensity": null, "raman_active": true, "kinetic_energy": "O 73%, Si 26%", "motion": "bends SiO₄ groups"}, {"frequency_cm-1": 497, "symmetry": "Bu (⊥ b)", "relative_intensity": 11, "raman_active": false, "kinetic_energy": "O 68%, Si 30%", "motion": "bends SiO₄ groups"}, {"frequency_cm-1": 499, "symmetry": "Bg", "relative_intensity": null, "raman_active": true, "kinetic_energy": "O 84%, Si 15%", "motion": "bends SiO₄ groups"}, {"frequency_cm-1": 509, "symmetry": "Bu (⊥ b)", "relative_intensity": 3, "raman_active": false, "kinetic_energy": "O 72%, Si 26%", "motion": "bends SiO₄ groups"}, {"frequency_cm-1": 516, "symmetry": "Bg", "relative_intensity": null, "raman_active": true, "kinetic_energy": "O 71%, Si 28%", "motion": "bends SiO₄ groups"}, {"frequency_cm-1": 522, "symmetry": "Au (∥ b)", "relative_intensity": 11, "raman_active": false, "kinetic_energy": "O 78%, Si 20%", "motion": "bends SiO₄ groups"}, {"frequency_cm-1": 525, "symmetry": "Au (∥ b)", "relative_intensity": 1, "raman_active": false, "kinetic_energy": "O 74%, Si 24%", "motion": "bends SiO₄ groups"}, {"frequency_cm-1": 547, "symmetry": "Ag", "relative_intensity": null, "raman_active": true, "kinetic_energy": "O 75%, Si 23%", "motion": "bends SiO₄ groups"}, {"frequency_cm-1": 843, "symmetry": "Bu (⊥ b)", "relative_intensity": 22, "raman_active": false, "kinetic_energy": "O 76%, Si 24%", "motion": "stretches Si–O"}, {"frequency_cm-1": 851, "symmetry": "Bg", "relative_intensity": null, "raman_active": true, "kinetic_energy": "O 81%, Si 19%", "motion": "stretches Si–O"}, {"frequency_cm-1": 853, "symmetry": "Ag", "relative_intensity": null, "raman_active": true, "kinetic_energy": "O 68%, Si 32%", "motion": "stretches Si–O antisymmetrically"}, {"frequency_cm-1": 857, "symmetry": "Au (∥ b)", "relative_intensity": 9, "raman_active": false, "kinetic_energy": "O 82%, Si 18%", "motion": "stretches Si–O"}, {"frequency_cm-1": 861, "symmetry": "Bg", "relative_intensity": null, "raman_active": true, "kinetic_energy": "O 77%, Si 23%", "motion": "stretches Si–O"}, {"frequency_cm-1": 861, "symmetry": "Bu (⊥ b)", "relative_intensity": 16, "raman_active": false, "kinetic_energy": "O 81%, Si 19%", "motion": "stretches Si–O"}, {"frequency_cm-1": 865, "symmetry": "Ag", "relative_intensity": null, "raman_active": true, "kinetic_energy": "O 86%", "motion": "stretches Si–O"}, {"frequency_cm-1": 869, "symmetry": "Au (∥ b)", "relative_intensity": 45, "raman_active": false, "kinetic_energy": "O 75%, Si 25%", "motion": "stretches Si–O"}, {"frequency_cm-1": 879, "symmetry": "Ag", "relative_intensity": null, "raman_active": true, "kinetic_energy": "O 61%, Si 39%", "motion": "stretches Si–O antisymmetrically"}, {"frequency_cm-1": 882, "symmetry": "Bu (⊥ b)", "relative_intensity": 52, "raman_active": false, "kinetic_energy": "O 59%, Si 41%", "motion": "stretches Si–O antisymmetrically"}, {"frequency_cm-1": 889, "symmetry": "Au (∥ b)", "relative_intensity": 0, "raman_active": false, "kinetic_energy": "O 60%, Si 40%", "motion": "stretches Si–O antisymmetrically"}, {"frequency_cm-1": 896, "symmetry": "Au (∥ b)", "relative_intensity": 55, "raman_active": false, "kinetic_energy": "O 59%, Si 41%", "motion": "stretches Si–O antisymmetrically"}, {"frequency_cm-1": 898, "symmetry": "Ag", "relative_intensity": null, "raman_active": true, "kinetic_energy": "O 58%, Si 42%", "motion": "stretches Si–O antisymmetrically"}, {"frequency_cm-1": 900, "symmetry": "Bu (⊥ b)", "relative_intensity": 100, "raman_active": false, "kinetic_energy": "O 60%, Si 40%", "motion": "stretches Si–O antisymmetrically"}, {"frequency_cm-1": 904, "symmetry": "Bg", "relative_intensity": null, "raman_active": true, "kinetic_energy": "O 61%, Si 39%", "motion": "stretches Si–O antisymmetrically"}, {"frequency_cm-1": 941, "symmetry": "Bg", "relative_intensity": null, "raman_active": true, "kinetic_energy": "O 57%, Si 42%", "motion": "stretches Si–O antisymmetrically"}]}, "structure": {"cell": {"a": 14.447, "b": 6.884, "c": 11.095, "beta": 121.52}, "sites": [["Bi", "8f", 0.0471, 0.2461, 0.4877], ["Bi", "8f", 0.1474, 0.109, 0.8406], ["Si", "8f", 0.1802, 0.4176, 0.3211], ["O", "8f", 0.0208, 0.0788, 0.9004], ["O", "8f", 0.0987, 0.5223, 0.1707], ["O", "8f", 0.1269, 0.2117, 0.3286], ["O", "8f", 0.1932, 0.4461, 0.9505], ["O", "8f", 0.1998, 0.1151, 0.6569]], "relaxed_in": "r²SCAN", "starting_structure": "a calculated one from the Alexandria database"}, "ground_state": {"method": "r²SCAN", "program": "dft", "energy_above_hull_meV_per_atom": 49, "magnetic_order": "none"}, "notes_on_the_results": {"notes": ["The Born charges, as means over directions and each element's atoms, are 4.48 for Bi, 3.66 for Si and −2.53 for O. A line's dipole needn't follow from the mean Born charges, since their principal values run from 3.56 to 5.25 for Bi and from −3.84 to −1.11 for O.", "The remaining notes are on the crystal's structure and ground state.", "The crystal's relaxation moved far from the starting structure.", "Another structure of this formula, one from the Materials Project in space group Cmc2_1, lies 38 meV per atom below the crystal.", "Without spin–orbit coupling, a wide gap in r²SCAN of an oxide of Bi is typically within about 10% of the measured edge of absorption."]}, "run_times": {"this_property": ["r²SCAN DFPT Γ-point phonons, permittivity and Born charges with their ground state (32 atoms, 24 k-points, further k-points of its own for the field's response): 2.0 min on 16 vCPUs (Intel Xeon).", "r²SCAN DFPT Γ-point phonons with their ground state (32 atoms, 72 k-points): 2.7 min on 16 vCPUs (Intel Xeon).", "Together these used 76 vCPU-minutes."]}}